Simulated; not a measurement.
{"formula": "Ba2GaTaO6", "space_group": "Fm-3m", "property": "elastic stiffness", "method": {"name": "r²SCAN, from the stresses under strains of about 1% with the atoms relaxed, at 0 K", "program": "dft", "known_error": "In our tests of r²SCAN on semiconductors and insulators without moments, the bulk modulus was typically 6% from the measured one (167 crystals), and the shear modulus 4%, mostly too high (57)."}, "notes": ["The constants are the independent ones, in Voigt's notation.", "The first three moduli are a polycrystal's, as Hill's means of Reuss's and Voigt's bounds, and they give the sound speeds and the Debye temperature. The hydrostatic bulk modulus is a single crystal's, in the limit of zero pressure. The minimum conductivity is Cahill's estimate of what vibrations alone would carry in the same solid fully disordered, at high temperature, and isn't the crystal's.", "An elastically stable crystal can still have unstable vibrations.", "The values leave out spin–orbit coupling.", "The remaining notes are on the crystal's structure and ground state.", "In a wide-gap oxide of Ti, V, Nb, Ta, Mo or W, the gap in r²SCAN is typically 0 to 15% below the measured edge of absorption, by our tests.", "With spin–orbit coupling a gap in r²SCAN is usually too narrow, so it needn't be nearer the real one than the gap without."], "values": {"bulk_modulus_GPa": 172, "shear_modulus_GPa": 92.8, "young_modulus_GPa": 236, "poisson_ratio": 0.27, "elastically_stable": true, "elastic_constants_GPa": {"C11": 255, "C12": 131, "C44": 122}, "density_g_per_cm3": 7.88, "hydrostatic_bulk_modulus_GPa": 172, "bulk_modulus_bounds_GPa": [172, 172], "shear_modulus_bounds_GPa": [87.7, 97.8], "universal_anisotropy_index": 0.58, "bulk_over_shear_modulus": 1.86, "young_moduli_along_x_y_z_GPa": [166, 166, 166], "linear_compressibilities_along_x_y_z_per_TPa": [1.94, 1.94, 1.94], "longitudinal_sound_speed_km_per_s": 6.13, "transverse_sound_speed_km_per_s": 3.43, "mean_sound_speed_km_per_s": 3.82, "debye_temperature_K": 482, "minimum_lattice_thermal_conductivity_W_per_m_K": 1.3}, "structure": {"cell": {"a": 8.062}, "sites": [["Ba", "8c", 0.25, 0.25, 0.25], ["Ga", "4a", 0, 0, 0], ["Ta", "4b", 0.5, 0.5, 0.5], ["O", "24e", 0.2518, 0, 0]], "relaxed_in": "r²SCAN", "starting_structure": "a calculated one from the Alexandria database"}, "ground_state": {"method": "r²SCAN", "program": "dft", "energy_above_hull_meV_per_atom": 0, "magnetic_order": "none"}, "run_times": {"this_property": ["r²SCAN relaxation in a fixed cell for the elastic constants, 2 runs (10 atoms, 5×5×5 k-mesh, 4 steps): 19 to 20 s each on 4 vCPUs (AMD EPYC)."]}}